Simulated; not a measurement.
{"material": "amorphous Fe₇₄B₂₀P₆", "nominal_atomic_percent": {"B": 20.0, "Fe": 74.0, "P": 6.0}, "how_its_cells_were_made": "The learned potential PET-OMat-S 1.0 cooled 4 melts of about 100 atoms (starting temperature 2300 to 2500 K) at 63 to 67 K/ps, with its pressure corrected to DFT's, to 45% of their starting temperature, and then to 300 K in a few ps. VASP, in r²SCAN at one k-point, with collinear spin from a ferromagnetic start, then relaxed each glass's atoms and volume at 0 K. So fast a quench leaves more disorder than a real glass has, and the composition may really crystallise or unmix.", "cell": "Number 3 of 4. One cell's values scatter about the glass's.", "atoms_in_the_cell": {"B": 20, "Fe": 74, "P": 6}, "structure": {"method": "A learned potential's quench, relaxed in r²SCAN by VASP.", "cubic_cell_side_angstrom": 10.189, "positions_angstrom": {"B": [[0.24, 1.8, 5.06], [2.28, 9.35, 6.02], [2.5, 8.73, 0.84], [8.5, 9.36, 10.06], [5.64, 2.18, 2.88], [3.63, 8.34, 6.44], [9.09, 0.72, 0.73], [6.98, 7.01, 4.58], [9.87, 7.57, 2.08], [7.71, 3.44, 5.18], [0.8, 6.38, 8.28], [2.26, 5.74, 3.4], [7.25, 9.8, 3.46], [5.47, 9.62, 3.82], [5.39, 8.68, 6.88], [2.96, 1.42, 9.93], [5.77, 7.04, 7.57], [2.17, 2.09, 3.23], [8.86, 2.31, 4.29], [5.7, 7.13, 9.38]], "Fe": [[2.19, 2.8, 5.35], [2.26, 2.14, 7.99], [5.09, 5.31, 8.62], [6.18, 7.94, 2.7], [4.11, 8.0, 8.52], [5.81, 0.27, 2.02], [3.76, 3.62, 2.81], [8.77, 3.94, 3.01], [8.1, 6.39, 2.52], [8.55, 1.77, 6.33], [8.31, 5.53, 4.89], [6.7, 1.34, 4.61], [9.1, 0.54, 8.68], [2.56, 7.69, 4.58], [10.06, 2.81, 7.97], [5.35, 3.32, 4.63], [2.77, 5.87, 8.99], [6.25, 2.99, 6.8], [8.43, 9.28, 1.96], [1.65, 5.62, 5.49], [6.39, 3.65, 9.68], [3.9, 3.92, 6.99], [8.72, 7.33, 0.35], [3.45, 0.04, 7.6], [7.44, 6.33, 8.73], [7.02, 0.86, 10.17], [1.85, 7.83, 7.4], [6.52, 8.58, 0.33], [1.5, 4.53, 7.47], [4.01, 7.29, 0.57], [1.88, 9.68, 9.24], [1.82, 7.38, 2.19], [7.85, 1.52, 2.43], [5.01, 7.5, 4.86], [6.1, 5.38, 6.16], [0.31, 9.3, 0.77], [3.47, 3.52, 9.53], [0.72, 1.47, 9.98], [6.5, 0.52, 7.03], [1.11, 3.95, 3.32], [4.14, 6.39, 2.72], [3.75, 8.94, 2.74], [9.15, 0.22, 4.48], [8.23, 4.36, 7.16], [6.57, 3.65, 1.91], [0.34, 8.38, 5.63], [1.08, 4.01, 9.74], [3.8, 6.34, 6.73], [7.65, 7.36, 6.61], [9.64, 8.22, 8.42], [4.64, 2.13, 0.98], [2.01, 2.77, 1.3], [1.8, 0.43, 4.51], [4.02, 1.26, 3.66], [1.14, 7.19, 10.11], [6.25, 6.13, 0.87], [8.95, 2.82, 0.37], [0.11, 1.41, 2.54], [4.31, 9.87, 5.37], [4.18, 9.91, 0.23], [8.64, 8.11, 4.04], [2.45, 5.21, 1.25], [6.13, 5.36, 3.62], [0.62, 9.06, 3.21], [3.82, 5.11, 4.74], [0.09, 5.45, 1.46], [9.8, 6.24, 6.63], [4.91, 1.79, 8.67], [0.73, 0.43, 6.86], [9.51, 5.3, 9.08], [10.01, 3.85, 5.41], [6.81, 9.08, 5.3], [0.17, 6.31, 3.79], [2.36, 0.48, 1.69]], "P": [[4.4, 1.77, 6.19], [5.63, 9.7, 8.75], [7.73, 2.35, 8.42], [4.62, 4.7, 0.88], [8.69, 9.53, 6.65], [8.12, 4.98, 0.66]]}}, "density": {"method": "The volume that VASP's r²SCAN gave after the learned potential's quench.", "known_error": "Against 31 measured amorphous metals it was 3% high on average, and its root-mean-square error in a change was 9%.", "g_per_cm3": 7.12}}